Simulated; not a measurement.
{"film": "organosilicate glass (SiCOH) with one methyl group to each Si", "guest": "Sc", "charge": "+1", "method": "Plane-wave PAW DFT in our DFT code, at Γ, in fixed periodic cells with one added atom of the guest. Many starts were proposed by a learned potential, and r²SCAN found every structure here, with a cutoff of 330 eV, coarse grids and a held total spin. Energies are single points at those structures, with a free spin and the program's search for lower electronic states, in r²SCAN, r²SCAN+rVV10 and PBEsol at 570 eV, and in HSE06 and DD-PBE0 at 510 eV. (The cutoffs are smooth, and the program's warnings quote their upper ends, 10% higher.) Another method may prefer another site, spin or path than r²SCAN's. DD-PBE0 is PBE0 with 1/ε∞ of exact exchange, here 0.47. A full shell with a wide gap was tested for a magnetic state only in r²SCAN. There is no spin–orbit coupling, and no thermal or zero-point term. A cell's highest filled and lowest empty Kohn–Sham levels are given where they lie at the guest, shifted for its images, which can put them outside the gap.", "cells": "The film is modelled by 5 periodic cells, with no surface, which were chosen from 12 for a low energy and a wide gap. Each was built from chosen groups, with no dangling bond, by Wooten, Winer and Weaire's bond switching on our own rough springs, at a chosen 1.3 g/cm³, so its chemistry is assumed, and a deposited film has more defects. The learned potential PET-MAD-S 1.6 then relaxed each, with or without a brief anneal, and kept whichever of 70 or more local disturbances lowered it, and r²SCAN+rVV10 relaxed it to zero stress. This record uses 3 of them.", "check_against_measurements": "This film and charge haven't been checked. In the method's main check, which it missed, singly charged ions' barriers in SiO₂ and As₂Se₃ were about a quarter too low. Six looser comparisons were from 56% too low to 31% too high, and four disputed or doubtful measurements were missed by factors of 2 to 9.", "known_errors": "Cells' barriers scatter by a median 21% of their mean. A missed chain leaves a barrier too high, and a missed site too low. Searched twice as hard from another seed, 11 barriers under 2.8 eV moved by a mean of 7% (37% at worst). Higher ones are usually too high: 11 moved by a mean of 12% (39% at worst), mostly downwards. The RPA, at r²SCAN's structures, differed from 113 full shells' barriers by a mean of 4%, and VASP's r²SCAN from 14 barriers by 1%. In cells four times as large, 9 barriers at charge +1 moved by a mean of 1.4%, and 3 other saddles weren't found again. Real films have rarer and deeper traps, and other defects, than a few small cells do.", "film_alone": {"atoms_in_a_cell": {"Si": 22, "C": 22, "O": 33, "H": 66}, "density_g_per_cm3": 1.5, "r²SCAN_permittivity_at_Γ_as_a_median_of_three_cells": {"static": 3.07, "optical": 2.14}, "gap_at_Γ_eV": {"r²SCAN": 6.06, "r²SCAN+rVV10": 5.91, "PBEsol": 5.47, "HSE06": 6.88, "DD-PBE0": 9.55}}, "definitions": "A cell's barrier is the highest top on the lowest chain of hops found that takes the guest from its lowest site to a site at least 10 Å away, and counts from the lowest site. The search, in r²SCAN, pulled the guest from the low sites in many directions, ran elastic bands between some of them, converged the saddles that mattered, and relaxed to both sides of each. The other methods were run only at the first site and r²SCAN's one or two highest tops, so they can miss their own highest. It's that atom's own barrier, with no field and no other defect. The charge is the whole cell's, and the barrier has no correction for its images. The film's strain energy is that of its atoms as they stand, with the guest taken away, over the untouched film. Its lasting change compares the last site with the first, each emptied and relaxed. Two of the film's atoms count as bonded up to 0.33 Å over their covalent radii's sum, unless both are Si, Ge, B or P and they share two or more N, O or C neighbours. A bond is listed as broken or made only if their distance also changes by over 0.5 Å, and a metal's contacts with metals, Si or Ge aren't listed.", "this_charge's_mean_energy_over_the_stablest_at_mid-gap_eV": {"r²SCAN": 0.0, "HSE06": 0.0}, "mean_barrier_eV": {"PBEsol": 4.07, "DD-PBE0": 4.46}, "methods_spread_percent_of_r²SCAN's": 9, "methods_agree_on_the_cells'_order": true, "rates": {"about": "log₁₀ of the rate a second of such a move, from each method's mean barrier, with an assumed prefactor of 10¹³ a second, no field, and the film and the charge unchanged. An error of 0.2 eV is 1.5 powers of ten at 400 °C.", "100 °C": {"r²SCAN": -45.2, "r²SCAN+rVV10": -45.2, "PBEsol": -42.0, "HSE06": -45.5, "DD-PBE0": -47.2, "r²SCAN's_slowest_and_fastest_cells": [-56.9, -33.4]}, "400 °C": {"r²SCAN": -19.3, "r²SCAN+rVV10": -19.3, "PBEsol": -17.5, "HSE06": -19.4, "DD-PBE0": -20.4, "r²SCAN's_slowest_and_fastest_cells": [-25.7, -12.7]}}, "by_cell": {"cell 1": {"search": "280 pulls (18 of them drawing together atoms of the film that had lost a bond) and 7 bands met 215 sites and 15 converged saddles, in 18,461 force calls, of which the last 8,147 gained little or nothing.", "barrier_eV": {"r²SCAN": 3.44, "r²SCAN+rVV10": 3.49, "PBEsol": 3.35, "HSE06": 3.41, "DD-PBE0": 3.6}, "r²SCAN": {"lowest_site": {"film's_bonds_changed": {"broken": {"Si–O": 2, "C–H": 1}, "made": {"Si–C": 1, "Si–H": 1}}, "neighbours_Å": "O 1.90, O 1.98, O 2.22, O 2.24, O 2.24, O 2.31", "guest's_Bader_charge_e": 2.1, "cell's_moment_μB": 0, "lowest_empty_level": {"over_the_film's_valence_edge_eV": 4.59, "share_on_the_guest": 0.75}, "film's_strain_energy_eV": 10.47, "atoms_within_3.6_Å_of_the_guest_xyz": "O 1.90 -0.13 0.08; O -1.39 -1.41 -0.04; O 0.13 -0.64 -2.13; O -0.21 2.04 0.90; O -0.21 -0.91 2.03; O -0.14 1.71 -1.54; Si -1.28 -2.08 1.41; Si 0.42 0.82 -2.83; Si 0.06 2.97 -0.47; Si 3.11 -1.12 -0.33; H -0.04 -3.06 -1.39; Si -0.30 -2.21 -2.55; Si 0.51 -0.33 3.40; Si -0.26 2.55 2.51"}, "highest_top": {"distance_from_the_lowest_site_Å": 9.4, "film's_bonds_changed_since_then": {"broken": {"Si–H": 1}, "made": {"Si–O": 1}}, "neighbours_Å": "H 1.75, O 2.25, O 2.27, O 2.29, O 2.38, O 2.48", "guest's_Bader_charge_e": 2.04, "cell's_moment_μB": 0, "lowest_empty_level": {"over_the_film's_valence_edge_eV": 3.17, "share_on_the_guest": 0.81}, "film's_strain_energy_eV": 9.75, "atoms_within_3.6_Å_of_the_guest_xyz": "H -1.31 0.64 0.96; O 0.99 -1.07 1.71; O 1.02 1.76 1.01; O 0.30 -2.24 -0.33; O 0.96 -0.68 -2.07; O 1.23 1.62 -1.42; Si 0.53 -2.64 1.26; O -2.62 -1.26 -0.78; Si 0.78 -2.32 -1.92; Si 1.68 2.68 -0.22; Si 1.96 0.57 -2.50; H -1.85 -2.53 1.31"}, "hops": [{"top_is": "the highest point of a pull or a band, as no saddle converged", "neighbours_at_the_top_Å": "O 1.90, H 2.02, O 2.13, O 2.24, O 2.26, O 2.31, O 2.32", "neighbours_there_Å": "H 1.79, O 1.89, O 2.32, O 2.33, O 2.41, O 2.44, O 2.46", "guest_moves_Å": 1.3, "film's_largest_move_Å": 2.2, "lesser_sites_passed": 1}, {"top_is": "the highest point of a pull or a band, as no saddle converged", "neighbours_at_the_top_Å": "H 1.76, O 1.90, H 2.14, C 2.19, H 2.21, O 2.32, O 2.59, O 2.85", "guest_moves_Å": 2.5, "film's_largest_move_Å": 3.2}, {"top_is": "the highest point of a pull or a band, as no saddle converged", "guest_moves_Å": 3.6, "film's_largest_move_Å": 5.0, "lesser_sites_passed": 2}, {"top_is": "the highest point of a pull or a band, as no saddle converged", "neighbours_there_Å": "H 1.82, O 1.88, O 2.23, O 2.29, O 2.35, O 2.40", "guest_moves_Å": 0.4, "film's_largest_move_Å": 1.8, "lesser_sites_passed": 1}, {"neighbours_at_the_top_Å": "H 1.75, O 1.90, O 2.10, H 2.59", "guest_moves_Å": 6.7, "film's_largest_move_Å": 6.8, "lesser_sites_passed": 4}, {"neighbours_at_the_top_Å": "H 1.75, O 2.25, O 2.27, O 2.29, O 2.38, O 2.48", "neighbours_there_Å": "H 1.81, O 2.24, O 2.25, O 2.28, O 2.30, O 2.35, O 2.35, O 2.50", "guest_moves_Å": 4.1, "film's_largest_move_Å": 2.6, "lesser_sites_passed": 4}], "film's_bonds_changed_at_the_end": {"broken": {"Si–H": 1}, "made": {"Si–O": 1}}, "lasting_change_in_the_film_eV": -0.17}}, "cell 2": {"search": "17 paths that a learned potential proposed, 1272 pulls (274 of them drawing together atoms of the film that had lost a bond) and 21 bands met 948 sites and 72 converged saddles, in 87,450 force calls, of which the last 15,108 gained little or nothing. It had gone on from a lower site that was found after it first ended.", "barrier_eV": {"r²SCAN+rVV10": 5.19, "PBEsol": 4.9, "HSE06": 5.18, "DD-PBE0": 5.26}, "r²SCAN": {"lowest_site": {"film's_bonds_changed": {"broken": {"Si–O": 3, "C–H": 1}, "made": {"Si–C": 1, "Si–H": 1, "Si–O": 1}}, "neighbours_Å": "O 1.88, O 1.90, O 2.25, O 2.26, O 2.38", "guest's_Bader_charge_e": 2.11, "cell's_moment_μB": 0, "lowest_empty_level": {"over_the_film's_valence_edge_eV": 3.85, "share_on_the_guest": 0.75}, "film's_strain_energy_eV": 10.01}, "highest_top": {"distance_from_the_lowest_site_Å": 5.9, "film's_bonds_changed_since_then": {"broken": {"Si–H": 1, "Si–O": 1}, "made": {"Si–O": 2}}, "neighbours_Å": "H 1.79, O 1.98, O 2.04, H 2.39", "guest's_Bader_charge_e": 1.96, "cell's_moment_μB": 0, "lowest_empty_level": {"over_the_film's_valence_edge_eV": 2.15, "share_on_the_guest": 0.73}, "film's_strain_energy_eV": 8.75, "atoms_within_3.6_Å_of_the_guest_xyz": "H 0.17 -1.13 1.38; O -0.44 1.93 0.12; O -1.97 0.15 -0.52; H 0.20 0.02 -2.38; Si -1.34 1.67 -1.18; C -0.08 1.09 -2.42; H -1.50 0.83 2.55; H 2.28 1.61 1.32; H 2.58 -1.47 1.01; H 1.55 0.69 2.69; Si -3.07 0.10 0.82; H 0.87 2.26 2.16; H 0.05 -3.20 -0.89; C 1.79 1.69 2.30; C -2.46 1.18 2.17; H -0.38 -1.60 3.16"}, "hops": [{"top_eV": 3.6, "top_is": "the highest point of a pull or a band, as no saddle converged", "neighbours_at_the_top_Å": "O 1.80, O 2.04, O 2.10, O 2.74", "next_site_eV": 1.14, "neighbours_there_Å": "O 1.86, O 1.89, O 2.25, O 2.28, H 2.55, H 2.55", "guest_moves_Å": 1.1, "film's_largest_move_Å": 5.6, "lesser_sites_passed": 3}, {"top_eV": 3.19, "top_is": "the highest point of a pull or a band, as no saddle converged", "neighbours_at_the_top_Å": "O 1.82, O 2.07, O 2.20, H 2.40, H 2.56, O 2.72", "next_site_eV": 1.09, "neighbours_there_Å": "O 1.87, O 1.89, O 2.26, O 2.31, O 2.33", "guest_moves_Å": 2.1, "film's_largest_move_Å": 3.5, "lesser_sites_passed": 4}, {"top_eV": 2.72, "neighbours_at_the_top_Å": "O 1.89, O 1.98, O 2.10, O 2.23, H 2.37, O 2.46", "next_site_eV": 0.45, "neighbours_there_Å": "H 1.81, O 1.89, O 2.25, O 2.27, O 2.34, O 2.60", "guest_moves_Å": 1.9, "film's_largest_move_Å": 3.1, "lesser_sites_passed": 3}, {"top_eV": 4.0, "neighbours_at_the_top_Å": "H 1.67, O 1.88, O 2.18, H 2.24, H 2.31, C 2.67", "next_site_eV": 1.44, "neighbours_there_Å": "H 1.81, O 1.89, O 2.23, O 2.24, H 2.28, O 2.29, H 2.58", "guest_moves_Å": 5.7, "film's_largest_move_Å": 6.1, "lesser_sites_passed": 2}, {"top_is": "the highest point of a pull or a band, as no saddle converged", "neighbours_at_the_top_Å": "H 1.79, O 1.98, O 2.04, H 2.39", "next_site_eV": 1.23, "neighbours_there_Å": "H 1.81, O 1.90, O 2.21, O 2.27, H 2.33, O 2.48, H 2.48", "guest_moves_Å": 5.5, "film's_largest_move_Å": 4.1, "lesser_sites_passed": 2}, {"top_eV": 4.69, "top_is": "the highest point of a pull or a band, as no saddle converged", "neighbours_at_the_top_Å": "H 1.79, O 1.85, O 2.21, O 2.26, H 2.41, O 2.57, O 2.80", "next_site_eV": 3.17, "neighbours_there_Å": "H 1.82, O 1.88, H 2.20, O 2.21, O 2.28, H 2.37, H 2.48", "guest_moves_Å": 6.1, "film's_largest_move_Å": 7.0, "lesser_sites_passed": 5}], "film's_bonds_changed_at_the_end": {"broken": {"Si–H": 1, "Si–O": 2}, "made": {"Si–O": 3}}, "lasting_change_in_the_film_eV": -1.63}}, "cell 3": {"search": "337 pulls (53 of them drawing together atoms of the film that had lost a bond) and 14 bands met 334 sites and 8 converged saddles, in 26,916 force calls, of which the last 7,819 gained little or nothing.", "barrier_eV": {"r²SCAN+rVV10": 4.26, "PBEsol": 3.96, "HSE06": 4.41, "DD-PBE0": 4.53}, "r²SCAN": {"lowest_site": {"film's_bonds_changed": {"broken": {"Si–O": 2, "C–H": 1}, "made": {"Si–H": 1, "Si–O": 1}}, "neighbours_Å": "O 1.90, C 2.17, O 2.21, O 2.25, O 2.55, O 2.78", "guest's_Bader_charge_e": 2.04, "cell's_moment_μB": 0, "highest_filled_level": {"over_the_film's_valence_edge_eV": 0.15, "share_on_the_guest": 0.16}, "lowest_empty_level": {"over_the_film's_valence_edge_eV": 3.91, "share_on_the_guest": 0.74}, "film's_strain_energy_eV": 8.49}, "highest_top": {"distance_from_the_lowest_site_Å": 1.5, "film's_bonds_changed_since_then": {"broken": {"Si–H": 1}, "made": {"Si–O": 2}}, "neighbours_Å": "H 1.77, O 2.05, O 2.11, O 2.12, H 2.40, H 2.54, O 2.82", "guest's_Bader_charge_e": 1.98, "cell's_moment_μB": 0, "lowest_empty_level": {"over_the_film's_valence_edge_eV": 2.94, "share_on_the_guest": 0.73}, "film's_strain_energy_eV": 9.03, "atoms_within_3.6_Å_of_the_guest_xyz": "H -1.02 -1.40 -0.36; O 1.86 0.16 0.84; O -1.32 1.54 -0.57; O 1.34 0.16 -1.63; H -1.27 -0.45 1.98; H -0.47 1.15 2.22; C -1.43 0.64 2.03; Si 2.53 0.68 -0.56; O 1.18 -2.14 1.41; Si -2.47 1.42 0.69; Si 0.79 0.79 -3.12; Si -0.78 2.88 -1.52; H 1.52 2.32 1.98; Si 2.39 -1.26 2.10; H -2.26 -2.42 0.89; O 2.48 2.27 -0.72; O 0.05 2.18 -2.72; H -0.39 -2.83 -2.15; O -0.31 -0.29 -3.56"}, "hops": [{"top_is": "the highest point of a pull or a band, as no saddle converged", "neighbours_at_the_top_Å": "H 1.77, O 2.05, O 2.11, O 2.12, H 2.40, H 2.54, O 2.82", "next_site_eV": 0.87, "guest_moves_Å": 2.1, "film's_largest_move_Å": 3.2, "lesser_sites_passed": 1}, {"top_eV": 2.15, "top_is": "the highest point of a pull or a band, as no saddle converged", "next_site_eV": 0.53, "neighbours_there_Å": "H 1.80, C 2.19, O 2.22, O 2.31, O 2.40, O 2.58", "guest_moves_Å": 0.9, "film's_largest_move_Å": 1.2}, {"top_eV": 2.56, "next_site_eV": 0.99, "neighbours_there_Å": "H 1.79, C 2.18, O 2.24, H 2.30, O 2.35, O 2.47, H 2.51", "guest_moves_Å": 1.6, "film's_largest_move_Å": 2.4}, {"top_eV": 2.88, "neighbours_at_the_top_Å": "H 1.76, H 2.15, O 2.21, O 2.37, O 2.49", "next_site_eV": 1.13, "neighbours_there_Å": "H 1.83, C 2.23, O 2.26, O 2.26, O 2.27, O 2.42", "guest_moves_Å": 1.9, "film's_largest_move_Å": 3.8, "lesser_sites_passed": 1}, {"top_eV": 2.48, "top_is": "the highest point of a pull or a band, as no saddle converged", "neighbours_at_the_top_Å": "H 1.77, C 2.22, O 2.22, H 2.38, O 2.46, H 2.56, O 2.64", "next_site_eV": 0.23, "neighbours_there_Å": "H 1.82, O 2.15, C 2.17, O 2.18, O 2.24", "guest_moves_Å": 6.2, "film's_largest_move_Å": 5.9, "lesser_sites_passed": 2}, {"top_eV": 3.69, "top_is": "the highest point of a pull or a band, as no saddle converged", "neighbours_at_the_top_Å": "H 1.77, O 2.15, O 2.18, H 2.21, O 2.23, H 2.34, O 2.77", "next_site_eV": 3.0, "neighbours_there_Å": "H 1.76, O 2.14, O 2.16, O 2.24, O 2.26, O 2.29", "guest_moves_Å": 5.4, "film's_largest_move_Å": 4.5, "lesser_sites_passed": 3}], "film's_bonds_changed_at_the_end": {"broken": {"Si–H": 1, "Si–O": 1, "C–H": 1}, "made": {"Si–O": 2, "C–H": 1}}, "lasting_change_in_the_film_eV": 1.49}}}, "doubts": ["Some of these results are doubtful; see the notes after them."], "notes_on_the_results": {"doubts": ["The highest top in cell 2 is the highest point of a pull or a band, as no saddle converged, so it's rough.", "At the highest top in cell 3, in r²SCAN, r²SCAN+rVV10, PBEsol and HSE06, an electron lies in the film, away from the guest.", "The highest top in cell 3 is the highest point of a pull or a band, as no saddle converged, so it's rough.", "In cell 3 the guest leaves the film damaged, so a lower way probably exists, which may be a collective one."]}, "run_times": ["further relaxations at one charge, in r²SCAN at the searches' cutoff, in our DFT code, 3 runs (144 atoms): 1,712 to 4,067 s each on 8 vCPUs (AMD EPYC, Intel Xeon).", "a stretch of the search for hops, in r²SCAN at the searches' cutoff, in our DFT code, 15 runs (144 atoms): 734 to 7,763 s each on 16 vCPUs (AMD EPYC, AMD EPYC 9755, Intel Xeon, Intel Xeon 6975P-C, Intel Xeon Platinum 8488C).", "searches for saddles and their ends with a learned potential, and not DFT, 8 runs (144 atoms): 644 to 1,198 s each on one shared H100.", "single points in r²SCAN, with the search for lower states, in our DFT code, 13 runs (143 to 144 atoms): 111 to 1,042 s each on 8 vCPUs (AMD EPYC 9755, AMD EPYC 9845, Intel Xeon).", "single points in r²SCAN, then r²SCAN+rVV10, then PBEsol, with the search for lower states, in our DFT code, 6 runs (144 atoms): 135 to 222 s each on 8 vCPUs (AMD EPYC 9755).", "single points in HSE06, then DD-PBE0, with the search for lower states, in our DFT code, 6 runs (144 atoms): 27 to 33 s each on one H100.", "relaxations of the film with the guest taken out, in r²SCAN at the searches' cutoff, in our DFT code, 4 runs (143 atoms): 395 to 1,455 s each on 4 vCPUs (AMD EPYC 9755, Intel Xeon).", "saddles from proposed paths, in r²SCAN at the searches' cutoff, in our DFT code (144 atoms): 12,075 s on 8 vCPUs (Intel Xeon).", "a stretch of the search for hops, in r²SCAN at the searches' cutoff, in our DFT code, 4 runs (144 atoms): 295 to 4,214 s each on one H100.", "saddles from proposed paths, in r²SCAN at the searches' cutoff, in our DFT code (144 atoms): 322 s on one H100."]}